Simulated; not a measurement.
{"material": "CaSnO₃/PbSnO₃ on KTaO₃(001)", "family": "junctions of perovskite oxides", "design": {"substrate": "KTaO3", "face": "001", "first": "CaSnO3", "second": "PbSnO3"}, "junction": "CaSnO₃/PbSnO₃ on KTaO₃(001)", "structure": "perovskite", "substrate": "KTaO₃", "face": "(001)", "method": {"program": "dft", "version": "0.2.0 for most permittivities and relaxations of superlattices", "settings": "PAW at 520 eV. Each layer is relaxed in r²SCAN as a strained bulk crystal. Its band edges are those of a dielectric-dependent hybrid, which is PBE0 with its share of exact exchange set once to the inverse of the layer's electronic permittivity in r²SCAN. r²SCAN adds the shifts from a finer k-mesh and from spin–orbit coupling. The potentials at the atoms of an r²SCAN superlattice line up the two layers, whose middles are held while the interfaces relax, and the barriers are the mean of its two interfaces'."}, "check_against_measurements": {"summary": "The barrier for holes was compared with five measured junctions (Schafranek et al., 2011; Treske et al., 2015; Baniecki et al., 2017; Kim et al., 2019; Hoffmann et al., 2026), which are too few for a verdict. Two of the five are photoemission values that their authors think 0.3 and 0.4 eV too small, and two more junctions were left out since laboratories disagree. Its mean error was 0.58 eV in a value, more than the measured values' mean size of 0.34 eV, and 0.43 eV in a change between two junctions, which beats predicting no change (0.73 eV) only through one of the five. Two barriers calculated as 1.1 eV were measured as 0.16 and 0.30 eV, and one calculated as −0.54 eV as 0.15 eV. HSE06, which hadn't been chosen beforehand, did better on the same five, with 0.37 eV in a value and 0.16 eV in a change. The barrier for electrons did worse than predicting no change, with a mean error of 1.2 eV on six junctions, whose values were derived from valence offsets and gaps, or from tunnelling fits that their authors call underestimates (Kim et al., 2017 and 2019; Cho et al., 2021). Alloys and the gaps are unchecked.", "properties": {"barrier for holes": {"bar": "missed, with too few cases, an error in a change of 0.43 eV, against a bar of 0.35 and 0.73 for predicting no change, and an error in a value of 0.58 eV, against a bar of 0.17", "least_change_taken_as_resolved": "0.75 eV"}}, "failed": {"barrier for electrons": "an error in a change of 0.83 eV, against a bar of 0.13 and 0.27 for predicting no change"}}, "warnings": "An alloy is one small ordered cell, the interfaces are undoped, and the atoms don't vibrate. Whether a layer could be grown, or would relax its strain, separate or take another structure, is untested. Each bulk layer keeps a centre of inversion, so a ferroelectric is calculated unpolarised. The superlattice's free planes can polarise. In five junctions with a titanate, barring their moves in the plane changed the r²SCAN line-up by up to 0.05 eV. Relaxed in the DFT code's r²SCAN, eleven alloys' lattice constants lay from 0.1% below to 0.8% above the interpolated ones, so an alloy's strains can be out by that much. Two B cations in equal amounts are in rock-salt order, whose gap may be far from a random alloy's. The layers share an AO plane at one interface and a BO₂ plane at the other, and the barriers are the mean of the two. Those planes leave no charge even where the cations' valences differ, so any electron gas is left out.", "definitions": "The barrier for electrons is the second layer's conduction edge less the first's, and that for holes is the first's valence edge less the second's. Of the four methods, the last is the result, and the only one that the check against measurements speaks of. The substrate only sets the lattice in the plane. Strain is positive under tension, against a lattice that in an alloy is interpolated linearly between calculated ones.", "barriers_from_the_first_layer_into_the_second_eV": {"r²SCAN": {"electrons": -0.249, "holes": -0.561}, "HSE06": {"electrons": -0.236, "holes": -0.793}, "dielectric-dependent hybrid": {"electrons": -0.448, "holes": -1.179}, "that hybrid with spin–orbit coupling": {"electrons": -0.476, "holes": -1.169}}, "calculated_alignment": "straddling (type I)", "layers": [{"material": "CaSnO₃", "is_an_ordered_model_of_an_alloy": false, "strains_along_the_cell_vectors_in_the_plane_percent": [0.89, 0.89], "principal_strains_in_the_plane_percent": [0.89, 0.89], "strain_along_the_growth_percent": -0.7, "mean_bonds_A": {"Sn–O": 2.07}, "mean_B_O_B_angles_degrees": {"in the plane": 148.1, "across the plane": 144.8}, "electronic_permittivity_r2scan": 3.96, "share_of_exact_exchange": 0.253, "orbitals_of_the_edges_r2scan": {"valence": {"O 2p": 0.99}, "conduction": {"O 2s": 0.24, "O 2p": 0.232, "Sn 5s": 0.384, "Ca 3s": 0.007, "Ca 4s": 0.137}}, "gap_eV": {"r²SCAN": 3.179, "HSE06": 4.072, "dielectric-dependent hybrid": 4.824, "that hybrid with spin–orbit coupling": 4.827}, "structure_before_relaxing_A": {"symbols": ["O", "O", "O", "O", "O", "O", "O", "O", "O", "O", "O", "O", "Sn", "Sn", "Sn", "Sn", "Ca", "Ca", "Ca", "Ca"], "cell": [[5.643, 0.0, 0.0], [0.0, 5.643, 0.0], [0.0, 0.0, 7.866878]], "positions": [[1.269675, 1.551825, -0.196689], [4.091175, 1.269675, 0.196689], [1.551825, 4.373325, -0.196689], [4.373325, 4.091175, 0.196689], [0.282125, 0.0, 1.96672], [2.539375, 2.8215, 1.96672], [1.269675, 1.551825, 4.130128], [4.091175, 1.269675, 3.73675], [1.551825, 4.373325, 4.130128], [4.373325, 4.091175, 3.73675], [-0.282125, 0.0, 5.900159], [3.103625, 2.8215, 5.900159], [0.0, 0.0, 0.0], [2.8215, 2.8215, 0.0], [0.0, 0.0, 3.933439], [2.8215, 2.8215, 3.933439], [2.8215, 0.0, 1.96672], [0.0, 2.8215, 1.96672], [2.8215, 0.0, 5.900159], [0.0, 2.8215, 5.900159]]}, "structure_after_relaxing_A": {"symbols": ["O", "O", "O", "O", "O", "O", "O", "O", "O", "O", "O", "O", "Sn", "Sn", "Sn", "Sn", "Ca", "Ca", "Ca", "Ca"], "cell": [[5.643, 0.0, 0.0], [0.0, 5.643, 0.0], [0.0, 0.0, 7.853621]], "positions": [[1.133574, 1.678957, 7.433185], [3.955074, 1.142543, 0.420437], [1.687926, 4.500457, 7.433185], [4.509426, 3.964043, 0.420437], [0.583394, 0.215783, 1.963405], [2.238106, 3.037283, 1.963405], [1.133574, 1.678957, 4.347247], [3.955074, 1.142543, 3.506374], [1.687926, 4.500457, 4.347247], [4.509426, 3.964043, 3.506374], [5.059606, -0.215783, 5.890216], [3.404894, 2.605717, 5.890216], [-0.0, -0.0, 0.0], [2.8215, 2.8215, 0.0], [0.0, -0.0, 3.926811], [2.8215, 2.8215, 3.926811], [2.88432, -0.271261, 1.963405], [-0.06282, 2.550239, 1.963405], [2.75868, 0.271261, 5.890216], [0.06282, 3.092761, 5.890216]]}}, {"material": "PbSnO₃", "is_an_ordered_model_of_an_alloy": false, "strains_along_the_cell_vectors_in_the_plane_percent": [-2.01, -2.01], "principal_strains_in_the_plane_percent": [-2.01, -2.01], "strain_along_the_growth_percent": 2.45, "mean_bonds_A": {"Sn–O": 2.056}, "mean_B_O_B_angles_degrees": {"in the plane": 157.0, "across the plane": 168.1}, "electronic_permittivity_r2scan": 5.57, "share_of_exact_exchange": 0.18, "orbitals_of_the_edges_r2scan": {"valence": {"O 2p": 0.755, "Pb 6s": 0.226, "Pb 6p": 0.008}, "conduction": {"O 2s": 0.135, "O 2p": 0.243, "Sn 5s": 0.579, "Pb 6s": 0.041}}, "gap_eV": {"r²SCAN": 2.37, "HSE06": 3.043, "dielectric-dependent hybrid": 3.196, "that hybrid with spin–orbit coupling": 3.183}, "structure_before_relaxing_A": {"symbols": ["O", "O", "O", "O", "O", "O", "O", "O", "O", "O", "O", "O", "Sn", "Sn", "Sn", "Sn", "Pb", "Pb", "Pb", "Pb"], "cell": [[5.643, 0.0, 0.0], [0.0, 5.643, 0.0], [0.0, 0.0, 8.244038]], "positions": [[1.269675, 1.551825, -0.206112], [4.091175, 1.269675, 0.206112], [1.551825, 4.373325, -0.206112], [4.373325, 4.091175, 0.206112], [0.282134, 0.0, 2.061009], [2.539366, 2.8215, 2.061009], [1.551825, 1.269675, 4.328131], [4.373325, 1.551825, 3.915906], [1.269675, 4.091175, 4.328131], [4.091175, 4.373325, 3.915906], [-0.282134, 0.0, 6.183028], [3.103634, 2.8215, 6.183028], [0.0, 0.0, 0.0], [2.8215, 2.8215, 0.0], [0.0, 0.0, 4.122019], [2.8215, 2.8215, 4.122019], [2.8215, 0.0, 2.061009], [0.0, 2.8215, 2.061009], [2.8215, 0.0, 6.183028], [0.0, 2.8215, 6.183028]]}, "structure_after_relaxing_A": {"symbols": ["O", "O", "O", "O", "O", "O", "O", "O", "O", "O", "O", "O", "Sn", "Sn", "Sn", "Sn", "Pb", "Pb", "Pb", "Pb"], "cell": [[5.643, 0.0, 0.0], [0.0, 5.643, 0.0], [0.0, -0.065002, 8.343797]], "positions": [[1.131389, 1.623586, 8.243473], [3.952889, 1.132911, 0.100324], [1.690111, 4.445086, 8.243473], [4.511611, 3.954411, 0.100324], [0.217048, -0.016251, 2.085949], [2.604452, 2.805249, 2.085949], [1.690111, 1.10041, 4.272222], [4.511611, 1.656087, 4.071575], [1.131389, 3.92191, 4.272222], [3.952889, 4.477587, 4.071575], [5.425952, -0.048752, 6.257847], [3.038548, 2.772748, 6.257847], [-0.0, -0.0, 0.0], [2.8215, 2.8215, 0.0], [0.0, -0.032501, 4.171898], [2.8215, 2.788999, 4.171898], [2.759022, -0.016251, 2.085949], [0.062478, 2.805249, 2.085949], [2.883978, -0.048752, 6.257847], [-0.062478, 2.772748, 6.257847]]}}], "superlattice": {"thicknesses_A": {"CaSnO₃": 21.6, "PbSnO₃": 27.1}, "atoms_held": [1, 3, 6, 8, 11, 14, 17, 20, 23, 26, 29, 31, 34, 36, 39, 42, 45, 48, 51, 53, 56, 59, 63, 66, 70, 73, 76, 79, 82, 85, 89, 92, 95, 98, 102, 105, 108, 111, 115, 118], "structure_before_relaxing_A": {"symbols": ["O", "O", "O", "O", "O", "O", "O", "O", "O", "O", "O", "O", "O", "O", "O", "O", "O", "O", "O", "O", "O", "O", "O", "O", "O", "O", "O", "O", "O", "O", "O", "O", "O", "Sn", "Sn", "Sn", "Sn", "Sn", "Sn", "Sn", "Sn", "Sn", "Sn", "Sn", "Ca", "Ca", "Ca", "Ca", "Ca", "Ca", "Ca", "Ca", "Ca", "Ca", "Ca", "O", "O", "O", "O", "O", "O", "O", "O", "O", "O", "O", "O", "O", "O", "O", "O", "O", "O", "O", "O", "O", "O", "O", "O", "O", "O", "O", "O", "O", "O", "O", "O", "O", "O", "O", "O", "O", "O", "O", "Sn", "Sn", "Sn", "Sn", "Sn", "Sn", "Sn", "Sn", "Sn", "Sn", "Sn", "Sn", "Sn", "Pb", "Pb", "Pb", "Pb", "Pb", "Pb", "Pb", "Pb", "Pb", "Pb", "Pb", "Pb", "Pb"], "cell": [[5.643, 0.0, 0.0], [0.0, 5.643, 0.0], [0.0, -0.211256, 48.714798]], "positions": [[1.133574, 1.4677, 48.294362], [1.133574, 1.678957, 7.433185], [1.133574, 1.678957, 15.286806], [3.955074, 1.142543, 8.274058], [3.955074, 1.142543, 16.127679], [1.687926, 4.2892, 48.294362], [1.687926, 4.500457, 7.433185], [1.687926, 4.500457, 15.286806], [4.509426, 3.964043, 8.274058], [4.509426, 3.964043, 16.127679], [0.583394, 0.215783, 1.963405], [0.583394, 0.215783, 9.817026], [0.583394, 0.215783, 17.670647], [2.238106, 3.037283, 1.963405], [2.238106, 3.037283, 9.817026], [2.238106, 3.037283, 17.670647], [1.133574, 1.678957, 4.347247], [1.133574, 1.678957, 12.200868], [1.133574, 1.678957, 20.054489], [3.955074, 1.142543, 3.506374], [3.955074, 1.142543, 11.359995], [3.955074, 1.142543, 19.213616], [1.687926, 4.500457, 4.347247], [1.687926, 4.500457, 12.200868], [1.687926, 4.500457, 20.054489], [4.509426, 3.964043, 3.506374], [4.509426, 3.964043, 11.359995], [4.509426, 3.964043, 19.213616], [5.059606, 5.427217, 5.890216], [5.059606, 5.427217, 13.743837], [3.404894, 2.605717, 5.890216], [3.404894, 2.605717, 13.743837], [3.404894, 2.605717, 21.597458], [-0.0, -0.0, -0.0], [-0.0, -0.0, 7.853621], [-0.0, -0.0, 15.707242], [2.8215, 2.8215, 7.853621], [2.8215, 2.8215, 15.707242], [-0.0, -0.0, 3.926811], [-0.0, -0.0, 11.780432], [-0.0, -0.0, 19.634053], [2.8215, 2.8215, 3.926811], [2.8215, 2.8215, 11.780432], [2.8215, 2.8215, 19.634053], [2.88432, 5.371739, 1.963405], [2.88432, 5.371739, 9.817026], [2.88432, 5.371739, 17.670647], [5.58018, 2.550239, 1.963405], [5.58018, 2.550239, 9.817026], [5.58018, 2.550239, 17.670647], [2.75868, 0.271261, 5.890216], [2.75868, 0.271261, 13.743837], [0.06282, 3.092761, 5.890216], [0.06282, 3.092761, 13.743837], [0.06282, 3.092761, 21.597458], [1.131389, 1.672338, 23.583083], [1.131389, 1.607336, 31.92688], [1.131389, 1.542334, 40.270677], [3.952889, 1.116661, 23.783731], [3.952889, 1.051659, 32.127528], [3.952889, 0.986657, 40.471325], [3.952889, 1.132911, 0.100324], [1.690111, 4.493838, 23.583083], [1.690111, 4.428836, 31.92688], [1.690111, 4.363834, 40.270677], [4.511611, 3.938161, 23.783731], [4.511611, 3.873159, 32.127528], [4.511611, 3.808157, 40.471325], [4.511611, 3.954411, 0.100324], [0.217048, -0.032501, 25.769356], [0.217048, -0.097503, 34.113153], [0.217048, -0.162505, 42.45695], [2.604452, 2.788999, 25.769356], [2.604452, 2.723997, 34.113153], [2.604452, 2.658995, 42.45695], [1.690111, 1.08416, 27.955629], [1.690111, 1.019158, 36.299426], [1.690111, 0.954156, 44.643223], [4.511611, 1.639837, 27.754982], [4.511611, 1.574835, 36.098779], [4.511611, 1.509833, 44.442576], [1.131389, 3.90566, 27.955629], [1.131389, 3.840658, 36.299426], [1.131389, 3.775656, 44.643223], [3.952889, 4.461337, 27.754982], [3.952889, 4.396335, 36.098779], [3.952889, 4.331333, 44.442576], [5.425952, -0.0, 21.597457], [5.425952, -0.065002, 29.941254], [5.425952, -0.130004, 38.285051], [5.425952, -0.195006, 46.628848], [3.038548, 2.756498, 29.941254], [3.038548, 2.691496, 38.285051], [3.038548, 2.626494, 46.628848], [-0.0, -0.01625, 23.683407], [-0.0, -0.081252, 32.027204], [-0.0, -0.146254, 40.371001], [2.8215, 2.80525, 23.683407], [2.8215, 2.740248, 32.027204], [2.8215, 2.675246, 40.371001], [2.8215, 2.8215, 0.0], [-0.0, -0.048751, 27.855305], [-0.0, -0.113753, 36.199102], [-0.0, -0.178755, 44.542899], [2.8215, 2.772749, 27.855305], [2.8215, 2.707747, 36.199102], [2.8215, 2.642745, 44.542899], [2.759022, -0.032501, 25.769356], [2.759022, -0.097503, 34.113153], [2.759022, -0.162505, 42.45695], [0.062478, 2.788999, 25.769356], [0.062478, 2.723997, 34.113153], [0.062478, 2.658995, 42.45695], [2.883978, -0.0, 21.597457], [2.883978, -0.065002, 29.941254], [2.883978, -0.130004, 38.285051], [2.883978, -0.195006, 46.628848], [5.580522, 2.756498, 29.941254], [5.580522, 2.691496, 38.285051], [5.580522, 2.626494, 46.628848]]}, "structure_after_relaxing_A": {"symbols": ["O", "O", "O", "O", "O", "O", "O", "O", "O", "O", "O", "O", "O", "O", "O", "O", "O", "O", "O", "O", "O", "O", "O", "O", "O", "O", "O", "O", "O", "O", "O", "O", "O", "Sn", "Sn", "Sn", "Sn", "Sn", "Sn", "Sn", "Sn", "Sn", "Sn", "Sn", "Ca", "Ca", "Ca", "Ca", "Ca", "Ca", "Ca", "Ca", "Ca", "Ca", "Ca", "O", "O", "O", "O", "O", "O", "O", "O", "O", "O", "O", "O", "O", "O", "O", "O", "O", "O", "O", "O", "O", "O", "O", "O", "O", "O", "O", "O", "O", "O", "O", "O", "O", "O", "O", "O", "O", "O", "O", "Sn", "Sn", "Sn", "Sn", "Sn", "Sn", "Sn", "Sn", "Sn", "Sn", "Sn", "Sn", "Sn", "Pb", "Pb", "Pb", "Pb", "Pb", "Pb", "Pb", "Pb", "Pb", "Pb", "Pb", "Pb", "Pb"], "cell": [[5.643, 0.0, 0.0], [0.0, 5.643, 0.0], [0.0, -0.211256, 48.714798]], "positions": [[1.099027, 1.505595, 48.457102], [1.133574, 1.678957, 7.433185], [1.135396, 1.675525, 15.275929], [3.955074, 1.142543, 8.274058], [3.951323, 1.139412, 16.130238], [1.722087, 4.326788, 48.45675], [1.687926, 4.500457, 7.433185], [1.688208, 4.501864, 15.296142], [4.509426, 3.964043, 8.274058], [4.506998, 3.967007, 16.138352], [0.542259, 0.198841, 1.971159], [0.583394, 0.215783, 9.817026], [0.571554, 0.225114, 17.671428], [2.279342, 3.020327, 1.971183], [2.238106, 3.037283, 9.817026], [2.243801, 3.016499, 17.666451], [1.132729, 1.677246, 4.342084], [1.133574, 1.678957, 12.200868], [1.057935, 1.737773, 20.02939], [3.946993, 1.133499, 3.497841], [3.955074, 1.142543, 11.359995], [3.951922, 1.159067, 19.228255], [1.688687, 4.498649, 4.342304], [1.687926, 4.500457, 12.200868], [1.638839, 4.470607, 19.968181], [4.517381, 3.955133, 3.497892], [4.509426, 3.964043, 11.359995], [4.458969, 3.999406, 19.248473], [5.055444, 5.423496, 5.891906], [5.059606, 5.427217, 13.743837], [3.409074, 2.601933, 5.891893], [3.404894, 2.605717, 13.743837], [3.312774, 2.792486, 21.648413], [0.021762, -0.014664, -0.007535], [0.0, 0.0, 7.853621], [-0.003021, 0.005759, 15.707368], [2.8215, 2.8215, 7.853621], [2.820983, 2.817224, 15.706476], [-0.009156, -0.001309, 3.931242], [0.0, 0.0, 11.780432], [-0.005576, 0.01176, 19.631403], [2.83067, 2.820165, 3.931234], [2.8215, 2.8215, 11.780432], [2.792614, 2.800861, 19.641887], [2.86081, 5.378501, 1.941018], [2.88432, 5.371739, 9.817026], [2.877214, 5.357901, 17.666988], [5.603516, 2.557128, 1.94115], [5.58018, 2.550239, 9.817026], [5.574961, 2.574205, 17.702374], [2.753969, 0.26981, 5.886748], [2.75868, 0.271261, 13.743837], [0.067535, 3.091328, 5.886758], [0.06282, 3.092761, 13.743837], [0.028099, 3.069278, 21.701255], [1.119011, 1.701404, 23.39982], [1.131389, 1.607336, 31.92688], [1.129578, 1.546829, 40.268656], [3.972806, 1.154089, 23.955496], [3.952889, 1.051659, 32.127528], [3.953559, 0.989876, 40.47288], [3.97246, 1.154978, 0.327907], [1.624324, 4.441573, 23.436791], [1.690111, 4.428836, 31.92688], [1.691975, 4.368291, 40.268324], [4.507929, 3.963712, 23.893225], [4.511611, 3.873159, 32.127528], [4.511043, 3.811343, 40.472655], [4.491932, 3.976553, 0.327711], [0.284847, -0.02559, 25.765816], [0.217048, -0.097503, 34.113153], [0.224574, -0.16018, 42.456163], [2.549936, 2.813923, 25.763265], [2.604452, 2.723997, 34.113153], [2.597068, 2.662916, 42.456196], [1.697989, 1.081862, 27.973422], [1.690111, 1.019158, 36.299426], [1.654981, 0.997019, 44.669316], [4.491895, 1.615734, 27.718127], [4.511611, 1.574835, 36.098779], [4.502415, 1.50876, 44.402428], [1.142626, 3.912751, 27.99627], [1.131389, 3.840658, 36.299426], [1.166867, 3.818664, 44.669848], [3.979864, 4.440544, 27.741235], [3.952889, 4.396335, 36.098779], [3.962327, 4.330201, 44.402861], [5.264971, -0.186167, 21.656574], [5.423709, -0.026283, 29.939557], [5.425952, -0.130004, 38.285051], [5.356753, -0.194352, 46.633815], [3.045669, 2.717171, 29.939665], [3.038548, 2.691496, 38.285051], [3.107921, 2.627176, 46.633893], [-0.014211, 0.018888, 23.693015], [0.0, -0.081252, 32.027204], [0.001101, -0.143124, 40.371936], [2.84081, 2.817906, 23.67815], [2.8215, 2.740248, 32.027204], [2.820481, 2.678328, 40.37193], [2.799648, 2.806634, -0.007501], [0.014811, -0.049215, 27.852694], [0.0, -0.113753, 36.199102], [-0.011022, -0.169855, 44.54404], [2.8157, 2.77266, 27.849084], [2.8215, 2.707747, 36.199102], [2.83269, 2.651503, 44.544093], [2.792598, -0.045871, 25.813685], [2.759022, -0.097503, 34.113153], [2.759374, -0.153835, 42.452299], [0.033678, 2.794801, 25.754204], [0.062478, 2.723997, 34.113153], [0.062249, 2.668562, 42.452171], [2.802225, 0.104868, 21.667407], [2.886281, -0.047013, 29.944504], [2.883978, -0.130004, 38.285051], [2.852495, -0.183573, 46.60438], [5.580936, 2.738215, 29.943914], [5.580522, 2.691496, 38.285051], [5.612183, 2.638528, 46.60445]]}}, "run_times": ["r²SCAN relaxation of a strained layer in the DFT code, 4 runs (20 atoms): 27 to 86 s each on 16 vCPUs (AMD EPYC, Intel Xeon).", "r²SCAN bands and permittivity of a strained layer in the DFT code, 2 runs (20 atoms): 67 to 78 s each on 16 vCPUs (AMD EPYC).", "r²SCAN, HSE06, dielectric-dependent hybrid and spin–orbit levels of a strained layer in the DFT code, 2 runs (20 atoms): 104 to 122 s each on 16 vCPUs (AMD EPYC, Intel Xeon).", "r²SCAN relaxation of the superlattice (120 atoms): 404 s on 16 vCPUs (AMD EPYC)."]}